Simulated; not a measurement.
{"title": "The resistivity that dilute H adds to CuAl2", "method": "Plane-wave PAW DFT in our DFT code, at 570 eV with a Fermi–Dirac smearing of 0.1 eV. In a small cell of 96 sites, r²SCAN relaxed each defect from one or more shaken starts with no symmetry, and the lowest end was searched for lower electronic and magnetic states in each functional but LAK, which is run without spin, and only where r²SCAN finds no moment. A moment that gains under 0.01 eV is dropped. That form, and up to two within 0.2 eV of it, were then relaxed with their symmetry held in a large cell of 192 sites at the crystal's own lattice, which chose between them. The resistivity is that of a lone defect in the infinite metal, to all orders in the large cell's self-consistent potential (on 3×3×3 k-points), and is averaged over its equivalent sites and orientations. One at.% is one defect for each 100 of the crystal's atoms. At the Cu site, a separate search in that small cell began with the guest in holes beside the empty site, or in the place of an unlike neighbour that had moved onto it. A few of its lowest new ends were further starts, and were ranked in the large cell too. One is taken if it's lower by about 0.02 eV or more. At the Cu site, that search had one more start, which was modelled on the lowest form of a wider search of ours, in which learned potentials proposed forms and VASP relaxed them. At the Cu site, a lower form of another sort, with the guest well off that site or a host atom off its own, is given separately, as a pair. Its gain is from the final runs, while the energies of the next lowest ends are the relaxations', so the two can differ. PBEsol, RPBE and LAK take the same structure, scaled to their own volume of the crystal. It's the cold, dilute limit, with no phonons, clusters or Kondo effect, and with no spin–orbit coupling unless that is named.", "our tests": "In our r²SCAN tests on about ten symmetric defects in six good metals, a denser mesh or a smearing of 0.04 eV changed the resistivity by at most 2%, and a cell of half the size by at most 4% (or 5% for one very weak scatterer). On 28 impurities' places, about twice as many fresh starts of the same kinds found nothing lower by more than about 0.01 eV, but other kinds of start often did. The functionals' spread is no bound on the error. Every guest between the sites also had a separate search, which began with it in a host atom's place. That found a lower form for about one in twelve, all in compounds, and their records give that form or tell of it. About half of all the guests between the sites also had a wider search in VASP, which led to a form lower than ours for about 4% of them, so some of the rest probably have one too. Where H, B, C, N, O, F, P, S, Cl or Ar stands for a host atom, it was also searched from farther off that site. That found a lower form or pair at about one site in five, as their records say. Other guests had that search only in a few roomy hosts. About 600 of the searched sites also had a wider search in VASP, which led to a still lower form or pair at about 4% of them, so some of the rest probably have one too.", "lab check": "This method passed its lab check on elemental metals. The main method differed from the measured residual resistivities of 67 solutes and vacancies, in 12 elemental metals, by 30% on average, where our limit for passing is 35%. The 6 vacancies were off by a factor of 1.6 on average (5 too high), and the 12 solutes in cobalt by a factor of 1.6 on average (11 too low). The worst was a magnetic solute, too low by a factor of 4.9 in r²SCAN, but within a quarter in three other functionals. The main method differed from 6 less certain values, among them Ru's only two, by a factor of 2.3 on average. We found no measurement for Rh, Ir or a compound.", "host": {"formula": "CuAl2", "structure": "θ phase", "space group": "I4/mcm (140)", "a, b and c in r²SCAN, Å": [6.001, 6.001, 4.8]}, "defects": [{"defect": "H between the sites", "the added resistivity in the dilute limit, in µΩ·cm per at.%, as a mean over directions": {"r²SCAN": 2.32, "PBEsol": 2.01, "RPBE": 1.94, "LAK": 2.37}, "the methods' range, as % of their mean": 20, "that resistivity along each axis, in r²SCAN": {"a": 2.26, "c": 2.44}, "that resistivity from the small cell, in r²SCAN": {"relaxed": 2.3}, "the relaxed defect, in r²SCAN": {"nearest atoms' distances from it, Å (and those of their sites in the perfect crystal)": ["2 Al at 1.64 (1.35)"], "largest move of a host atom, Å": 0.28, "swelling of the crystal at a fixed number of sites, Å³, from the stress": 6.3, "Bader charge, e": -0.94, "host atoms' median Bader charges, e": {"Cu": -2.12, "Al": 1.06}}, "search": {"starts": 7, "of which ended in this form": 4, "next lowest ends, in r²SCAN": [{"eV higher, in the small cell": 0.48, "nearest atoms": {"Cu": 1, "Al": 2}, "shortest distance, Å": 1.65}, {"eV higher, in the small cell": 0.68, "nearest atoms": {"Cu": 2, "Al": 2}, "shortest distance, Å": 1.69}]}}, {"defect": "H off the middle of the Cu site", "the added resistivity in the dilute limit, in µΩ·cm per at.%, as a mean over directions": {"r²SCAN": 4.04, "PBEsol": 3.65, "RPBE": 3.56, "LAK": 4.11}, "the methods' range, as % of their mean": 14, "that resistivity along each axis, in r²SCAN": {"a": 4.3, "c": 3.51}, "that resistivity from the small cell, in r²SCAN": {"relaxed": 4.0, "with the host's atoms left on their sites": 4.14}, "the relaxed defect, in r²SCAN": {"nearest atoms' distances from it, Å (and those of their sites in the perfect crystal)": ["1 Al at 1.74 (1.72)", "1 Al at 1.75 (1.71)"], "largest move of a host atom, Å": 0.07, "distance from the site's middle, Å": 1.24, "swelling of the crystal at a fixed number of sites, Å³, from the stress": -3.3, "Bader charge, e": -0.96, "host atoms' median Bader charges, e": {"Cu": -2.1, "Al": 1.05}}, "search": {"starts": 6, "of which ended in this form": 3, "next lowest ends, in r²SCAN": [{"eV higher, in the large cell": 0.05, "nearest atoms": {"Cu": 1, "Al": 2}, "shortest distance, Å": 1.7}]}, "doubts": ["Some of these results are doubtful; see the notes after them."], "notes_on_the_results": {"doubts": ["In r²SCAN it's only metastable, since the same atoms are 0.06 eV lower as a pair: H in a hole 3.5 Å from a vacancy on the Cu site."]}}, {"defect": "H bound to a vacancy on the Al site", "the added resistivity in the dilute limit, in µΩ·cm per at.%, as a mean over directions": {"r²SCAN": 8.16, "PBEsol": 7.44, "RPBE": 7.38, "LAK": 8.59}, "the methods' range, as % of their mean": 15, "that resistivity along each axis, in r²SCAN": {"a": 8.62, "c": 7.22}, "that resistivity from the small cell, in r²SCAN": {"relaxed": 8.21, "with the host's atoms left on their sites": 7.78}, "the relaxed defect, in r²SCAN": {"nearest atoms' distances from it, Å (and those of their sites in the perfect crystal)": ["2 Al at 1.71 (1.56)"], "largest move of a host atom, Å": 0.21, "distance from the site's middle, Å": 2.06, "swelling of the crystal at a fixed number of sites, Å³, from the stress": 0.7}, "search": {"starts": 10, "of which ended in this form": 1, "next lowest ends, in r²SCAN": [{"eV higher, in the small cell": 0.22, "nearest atoms": {"Cu": 2}, "shortest distance, Å": 1.65}, {"eV higher, in the small cell": 0.24, "nearest atoms": {"Cu": 1, "Al": 1}, "shortest distance, Å": 1.62}, {"eV higher, in the small cell": 0.33, "nearest atoms": {"Al": 1}, "shortest distance, Å": 1.62}]}}], "lower pairs": [{"defect": "H in a hole 3.5 Å from a vacancy on the Cu site", "the added resistivity in the dilute limit, in µΩ·cm per at.%, as a mean over directions": {"r²SCAN": 4.83, "PBEsol": 4.26, "RPBE": 4.03, "LAK": 4.94}, "the methods' range, as % of their mean": 20, "its energy less that of H off the middle of the Cu site, which has the same atoms, eV": {"r²SCAN": -0.06, "PBEsol": -0.02, "RPBE": -0.06}, "that resistivity along each axis, in r²SCAN": {"a": 5.03, "c": 4.42}, "that resistivity from the small cell, in r²SCAN": {"relaxed": 4.79}, "the relaxed defect, in r²SCAN": {"nearest atoms' distances from it, Å (and those of their sites in the perfect crystal)": ["1 Al at 1.66 (1.45)", "1 Al at 1.68 (1.43)"], "largest move of a host atom, Å": 0.28, "distance from the site's middle, Å": 3.5, "swelling of the crystal at a fixed number of sites, Å³, from the stress": -1.3, "Bader charge, e": -0.97, "host atoms' median Bader charges, e": {"Cu": -2.1, "Al": 1.05}}, "search": {"starts": 7, "of which ended in this form": 1, "next lowest ends, in r²SCAN": [{"eV higher, in the large cell": 0.06, "nearest atoms": {"Al": 2}, "shortest distance, Å": 1.74}]}, "doubts": ["Some of these results are doubtful; see the notes after them."], "notes_on_the_results": {"doubts": ["In r²SCAN the pair is hardly bound, if at all, as its energy is +0.02 eV against two separate defects, H between the sites and a vacancy on the Cu site."]}}], "where it sits": {"about": "Each place's energy over the lowest one's, in eV, with any host atom that it replaces returned to the crystal. Vibrations are left out, and this doesn't say how much dissolves. The energies depend on the host's chemical potentials, and are given at the two outer bounds, where one of its own point defects costs nothing. A compound that forms a second phase first can stop an eV or more short of either. A functional is left out if those defects lack it, or if in it they would form by themselves. A place that is lowest at both bounds is lowest at any composition, and otherwise these don't settle it.", "at the bound that is rich in Cu": {"between the sites": {"r²SCAN": 0.0, "PBEsol": 0.0, "RPBE": 0.0}, "off the middle of the Cu site": {"r²SCAN": 1.41, "PBEsol": 1.32, "RPBE": 1.28}, "bound to a vacancy on the Al site": {"r²SCAN": 0.76, "PBEsol": 0.92, "RPBE": 0.78}, "in a hole 3.5 Å from a vacancy on the Cu site": {"r²SCAN": 1.35, "PBEsol": 1.31, "RPBE": 1.22}}, "at the bound that is rich in Al": {"between the sites": {"r²SCAN": 0.0, "PBEsol": 0.0, "RPBE": 0.0}, "off the middle of the Cu site": {"r²SCAN": 0.52, "PBEsol": 0.44, "RPBE": 0.52}, "bound to a vacancy on the Al site": {"r²SCAN": 1.2, "PBEsol": 1.36, "RPBE": 1.15}, "in a hole 3.5 Å from a vacancy on the Cu site": {"r²SCAN": 0.46, "PBEsol": 0.42, "RPBE": 0.46}}, "halfway between those": {"between the sites": {"r²SCAN": 0.0, "PBEsol": 0.0, "RPBE": 0.0}, "off the middle of the Cu site": {"r²SCAN": 0.96, "PBEsol": 0.88, "RPBE": 0.9}, "bound to a vacancy on the Al site": {"r²SCAN": 0.98, "PBEsol": 1.14, "RPBE": 0.97}, "in a hole 3.5 Å from a vacancy on the Cu site": {"r²SCAN": 0.9, "PBEsol": 0.86, "RPBE": 0.84}}}, "series": ["The resistivity of H between the sites in conductors for wiring", "The resistivity of foreign atoms between the sites of CuAl2", "The resistivity of H in place of an atom in conductors for wiring", "The resistivity of foreign atoms on the Cu site of CuAl2", "The resistivity of foreign atoms on the Al site of CuAl2", "The resistivity of H paired with a vacancy or a displaced atom in conductors for wiring"], "structures, in r²SCAN": {"crystal": {"primitive vectors, Å": [[0.0, 0.0, -4.8004], [3.0007, -3.0007, -2.4002], [-3.0007, -3.0007, 2.4002]], "atoms, Å": ["Cu 0 0 -1.2001", "Cu 0 0 -3.6003", "Al 0.9557 -2.045 -2.4002", "Al -0.9557 -3.9564 -2.4002", "Al -0.9557 -2.045 0", "Al 0.9557 -3.9564 -4.8004"], "supercell, in primitive vectors": [[4, -2, 2], [2, -2, -2], [0, 2, -2]]}, "H between the sites": {"place in the crystal, Å": [0.0, -3.001, 0.0], "nearest atoms, from there": ["H 0 0 0", "Al -1.157 1.157 0", "Al 1.157 -1.157 0", "Al 0.961 0.961 -2.464", "Al -0.961 -0.961 -2.464", "Al 0.961 0.961 2.464", "Al -0.961 -0.961 2.464", "Al -2.057 -2.057 0", "Al 2.057 2.057 0", "Cu 0.011 2.993 -1.211", "Cu -0.011 -2.993 1.211", "Cu -0.011 -2.993 -1.211", "Cu -2.993 -0.011 1.211", "Cu -2.993 -0.011 -1.211", "Cu 0.011 2.993 1.211", "Cu 2.993 0.011 1.211", "Cu 2.993 0.011 -1.211", "Al 2.043 -2.043 -2.452", "Al -2.043 2.043 2.452", "Al -2.043 2.043 -2.452", "Al 2.043 -2.043 2.452", "Al -2.046 3.967 0", "Al -3.967 2.046 0", "Al 3.967 -2.046 0", "Al 2.046 -3.967 0"]}, "H off the middle of the Cu site": {"place in the crystal, Å": [0.0, 0.0, -1.2], "nearest atoms, from there": ["H 1.025 0.685 0.16", "Cu -0.002 0.004 -2.358", "Cu -0.009 0.001 2.36", "Al -1.977 -0.932 -1.18", "Al -0.932 -1.983 1.186", "Al -1.996 0.956 1.18", "Al 0.944 -2 -1.188", "Al 2.014 -0.967 1.212", "Al -0.99 2.006 -1.22", "Al 2.04 0.967 -1.231", "Al 0.938 2.077 1.22", "Cu -2.977 -2.977 0.002", "Al 2.03 0.94 3.57", "Al 3.936 -0.947 -1.187", "Al 0.944 3.936 -1.197", "Al 2.032 -0.949 -3.581", "Al -3.94 -0.945 1.208", "Al -0.954 2.035 3.583", "Al 0.941 2.034 -3.588", "Cu 2.99 -2.994 0.006", "Al -0.948 -3.944 -1.207", "Al -0.954 -2.029 -3.589", "Al -3.945 0.952 -1.208", "Al 0.953 -3.947 1.213", "Al -2.034 -0.954 3.594", "Al 0.957 -2.034 3.594"]}, "H bound to a vacancy on the Al site": {"place in the crystal, Å": [0.956, -2.045, -2.4], "nearest atoms, from there": ["H -0.899 -0.899 -1.622", "Cu -0.986 2.062 1.189", "Cu 2.062 -0.986 1.189", "Cu -0.977 2.088 -1.201", "Cu 2.088 -0.977 -1.201", "Al 1.04 1.04 2.307", "Al 1.111 1.111 -2.341", "Al -2.053 -2.053 0.046", "Al -1.899 0.003 2.394", "Al 0.003 -1.899 2.394", "Al 0.121 -2.009 -2.431", "Al -2.009 0.121 -2.431", "Al 2.985 1.056 -0.002", "Al 1.056 2.985 -0.002", "Al 1.103 -2.994 0.005", "Al -2.994 1.103 0.005", "Cu -0.94 2.039 -3.593", "Cu 2.039 -0.94 -3.593", "Cu -0.961 -3.951 -1.195", "Cu -3.951 -0.961 -1.195", "Cu -0.952 2.048 3.587", "Cu 2.048 -0.952 3.587", "Cu -0.955 -3.963 1.212", "Cu -3.963 -0.955 1.212", "Al 4.106 -1.924 0", "Al -1.924 4.106 0"]}, "H in a hole 3.5 Å from a vacancy on the Cu site": {"place of the site that lost its atom, Å": [0.0, 0.0, -1.2], "nearest atoms, from there": ["Al -1.814 1.002 1.043", "Cu -0.004 -0.015 2.345", "Cu 0.009 0.005 -2.357", "Al 0.949 -1.978 -1.184", "Al -0.932 -1.999 1.181", "Al 0.96 1.989 1.183", "Al 1.993 -0.949 1.187", "Al 1.993 0.947 -1.191", "Al -1.987 -0.946 -1.226", "Al -0.921 2.045 -1.276", "H -3.065 0.083 1.68", "Al -0.978 1.997 3.577", "Cu -2.992 2.966 -0.013", "Cu -2.98 -2.982 -0.011", "Al -0.949 3.938 1.201", "Cu 2.988 2.99 0.001", "Al 2.026 0.953 3.586", "Cu 2.99 -2.99 0.001", "Al 3.94 0.95 1.209", "Al 3.941 -0.951 -1.203", "Al -0.949 -3.94 -1.213", "Al 0.954 -3.945 1.207", "Al 2.031 -0.955 -3.591", "Al 0.959 -2.031 3.59", "Al -0.95 -2.028 -3.596", "Al 0.961 2.033 -3.596", "Al -3.946 0.95 -1.252", "Al -2.012 -0.972 3.651", "Al -4.1 -1.104 1.147", "Cu -2.999 2.967 2.391", "Cu -2.988 -2.987 2.406", "Al -3.967 0.958 3.656", "Al -5.055 2.056 1.198", "Cu -5.987 0.01 -0.012", "Cu -6.003 0.009 2.407"]}}, "run_times": ["r²SCAN relaxation of the perfect crystal in our DFT code (6 atoms): 16 s on 8 vCPUs (AMD EPYC).", "r²SCAN relaxations from several starts, without symmetry, in our DFT code, 4 runs (96 to 97 atoms): 344 to 3,287 s each on 16 vCPUs (AMD EPYC).", "r²SCAN search for lower electronic states in our DFT code, 4 runs (96 to 97 atoms): 396 to 828 s each on 16 vCPUs (AMD EPYC, Intel Xeon).", "PBEsol stresses of the perfect crystal, for its volume, in our DFT code (6 atoms): 25 s on 8 vCPUs (AMD EPYC).", "PBEsol search for lower electronic states in our DFT code, 4 runs (96 to 97 atoms): 236 to 330 s each on 16 vCPUs (AMD EPYC).", "RPBE stresses of the perfect crystal, for its volume, in our DFT code (6 atoms): 25 s on 8 vCPUs (AMD EPYC).", "RPBE search for lower electronic states in our DFT code, 4 runs (96 to 97 atoms): 247 to 411 s each on 16 vCPUs (AMD EPYC).", "r²SCAN relaxation in our DFT code, 6 runs (192 to 193 atoms): 135 to 592 s each on 16 vCPUs (AMD EPYC, Intel Xeon).", "r²SCAN residual resistivity in our DFT code, 10 runs (96 to 193 atoms): 106 to 569 s each on 16 vCPUs (AMD EPYC, Intel Xeon).", "PBEsol residual resistivity in our DFT code, 4 runs (192 to 193 atoms): 180 to 333 s each on 16 vCPUs (AMD EPYC).", "RPBE residual resistivity in our DFT code, 4 runs (192 to 193 atoms): 244 to 399 s each on 16 vCPUs (AMD EPYC).", "LAK stresses of the perfect crystal, for its volume, in our DFT code (6 atoms): 29 s on 8 vCPUs (AMD EPYC).", "LAK residual resistivity in our DFT code, 4 runs (192 to 193 atoms): 275 to 1,564 s each on 16 vCPUs (AMD EPYC, Intel Xeon).", "r²SCAN single point on the perfect supercell in our DFT code, 2 runs (96 to 192 atoms): 13 to 20 s each on 16 vCPUs (AMD EPYC).", "PBEsol single point on the perfect supercell in our DFT code (192 atoms): 22 s on 16 vCPUs (AMD EPYC).", "RPBE single point on the perfect supercell in our DFT code (192 atoms): 16 s on 16 vCPUs (AMD EPYC).", "r²SCAN stresses of the perfect crystal, for its volume, in our DFT code (6 atoms): 40 s on 8 vCPUs (AMD EPYC)."]}